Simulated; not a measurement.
{"formula": "Ba4EuPd3O12", "space_group": "C2/m", "property": "orbital make-up of the electronic states", "method": {"name": "r²SCAN, with Löwdin's projections of the states", "program": "our DFT code", "known_error": "In our tests on 61 crystals, our DFT code and VASP agreed within 0.05 eV on a centre and 1 point on a share nine times in ten, but another choice of orbitals often changes a share by 10 to 60% of itself, and typically moves a centre by 0.1 eV, or by 0.3 for an early metal's d and 0.7 for a metal's p."}, "notes": ["Our DFT code projects the states on free atoms' orbitals, made orthogonal by Löwdin's method, and our own script averages over energy, so counts and shares are approximate.", "A shell's centre is the mean energy of the middle 80% of its filled states, over all its element's atoms, and its marks are the means around their 10% and 90% points. Its count includes its share of the bonds, so a formally empty shell has one too.", "What a shell has below the lowest energy that is counted, as in the 2s bands of N, O and F, is left out, so its count can be short.", "Energies are from the Fermi level, and states are counted down to −12 eV, or −17 for Ba 5p. A shell may have gaps between its marks, so its centre is a mean and needn't be a level. Weight in a distant band can pull a mark far out, and the centre too.", "Densities of states are of both spins, and are converged to about 5%, except beside narrow peaks and in dips. Those at the Fermi level are averaged over about 0.1 eV, so beside a steep edge they take in its tail.", "The rest of the states lies in shells that aren't named, such as most elements' outer s, or in no orbital, as between the atoms. Most metals' empty p shells aren't projected on, so their neighbours' counts and shares take in part of that weight.", "The empty d shell of Ba is projected on for the shares, and not for the counts.", "The d shells of Ba and Eu are wide enough to take in part of the neighbours' states, so their weight in the filled states and at the Fermi level can be too high.", "These states are calculated without spin–orbit coupling, which would split Ba 5p and Eu 4f.", "The remaining notes are on the crystal's structure and ground state.", "r²SCAN can make the volume of a compound of divalent Eu 5% too small. It also binds trivalent Eu too weakly, by about 0.6 eV for each Eu atom beyond its usual error, in our test against measurement.", "r²SCAN can choose the wrong magnetic order in a metal."], "caution": "The crystal's structure or ground state is in some doubt; see the notes after the results.", "structure": {"cell": {"a": 10.235, "b": 5.849, "c": 10.776, "beta": 112.54}, "sites": [["Ba", "4i", 0.1314, 0, 0.3827], ["Ba", "4i", 0.2732, 0, 0.854], ["Eu", "2a", 0, 0, 0], ["Pd", "2d", 0, 0.5, 0.5], ["Pd", "4i", 0.4294, 0, 0.2342], ["O", "4i", 0.237, 0, 0.0964], ["O", "4i", 0.3782, 0, 0.6083], ["O", "8j", 0.0052, 0.2577, 0.8541], ["O", "8j", 0.1137, 0.275, 0.6421]], "relaxed_in": "r²SCAN", "starting_structure": "a guess, made by putting other elements into another crystal's structure, and relaxing or resizing it with learned potentials"}, "values": {"filled_shells": {"Ba 5p": {"electrons_per_atom": 5.9, "centre_eV": -11.1, "lower_mark_eV": -11.4, "upper_mark_eV": -10.2}, "Eu 5d": {"electrons_per_atom": 1.5, "centre_eV": -2.93, "lower_mark_eV": -7.5, "upper_mark_eV": -1.1}, "Eu 4f": {"electrons_per_atom": 6.1, "centre_eV": -1.4, "lower_mark_eV": -2.3, "upper_mark_eV": -0.6}, "Pd 4d": {"electrons_per_atom": 7.8, "centre_eV": -3.95, "lower_mark_eV": -5.8, "upper_mark_eV": -0.6}, "O 2p": {"electrons_per_atom": 5.0, "centre_eV": -2.41, "lower_mark_eV": -5.3, "upper_mark_eV": -0.6}}, "states_at_the_fermi_level_per_eV_per_atom": 0.15, "mean_states_per_eV_per_atom_in_ranges_from_the_fermi_level": {"−1.5 to 0 eV": 1.03, "−0.3 to 0 eV": 0.51, "0 to 0.3 eV": 0.26, "0 to 1.5 eV": 0.067}, "shares_at_the_fermi_level_percent": {"O 2p": 51, "Eu 4f": 24, "Pd 4d": 20, "Ba 5d": 2, "the rest": 3}, "states_at_the_fermi_level_per_eV_per_atom_of_its_element": {"Ba 5d": 0.016, "Eu 5d": 0.006, "Eu 4f": 0.71, "Pd 4d": 0.2, "O 2p": 0.13}}, "ground_state": {"method": "r²SCAN", "program": "our DFT code", "energy_above_hull_meV_per_atom": 0, "magnetic_order": "ferromagnetic", "kind_of_order_is_decided_in_this_method": false}, "notes_on_the_results": {"notes": ["Within 1.5 eV of the Fermi level the density of states, per eV and atom and averaged over about 0.1 eV, is highest (1.43) at −1.10 eV. It stays above half of that from −2.48 to −0.23 eV, which reaches beyond those 1.5 eV. Within 1.5 eV of the Fermi level it is lowest (0.000) at +1.20 eV.", "The remaining notes are on the crystal's structure and ground state.", "Its Eu has a moment of about 6 μB, which marks it as trivalent, or nearly so. The real trivalent ion has no moment in its ground state, since its orbital moment, which is left out here, cancels its spin. r²SCAN also puts its one empty majority-spin 4f level at or just above the Fermi level, which closes any real gap or makes it far too narrow.", "The magnetic order is undecided, since the lowest states are too close to rank with confidence.", "r²SCAN puts europium's filled 4f states too high, which often closes a gap, and then makes its magnetic order unreliable. In that functional the crystal's electrons nearly fill whole bands, so the real one may well be a semiconductor."]}, "run_times": {"this_property": ["Our DFT code, r²SCAN single point with density of states, 2 runs (20 atoms, 7×7×7 k-mesh, 14×14×14 k-mesh for the density of states, spin-polarised): 11 to 12 min each on 16 vCPUs (Intel Xeon).", "Of these, the runs added for the analysis of the shells (methods run: r²SCAN) used 3.2 vCPU-hours.", "Of these, the runs added for the analysis of the Fermi level (methods run: r²SCAN) used 3.0 vCPU-hours.", "A calculation may also rest on runs that weren't added for it."]}}